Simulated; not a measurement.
{"formula": "Sr3SnBr4F4", "space_group": "P4mm", "property": "relaxed structure and formation energy", "method": {"name": "r²SCAN", "program": "dft", "known_error": "On oxides and halides in our tests, it missed measured formation enthalpies by 0.07 eV per atom and volumes by 1% on average. Its competing phases and elements may have used any of our builds. Put on one zero, their energies agreed within 0.13 meV per atom in nine of ten, but about one magnetic run in fifty ended in another state."}, "notes": ["A learned potential took the relaxation's first steps, and DFT finished it. No distortion of lower symmetry was looked for, except any that an order of spins or orbitals brings, so the crystal may be unstable against one.", "The values with spin–orbit coupling rest on a further run, with no atom moved. All the others leave it out.", "The hull is built from a list of measured and predicted phases of these elements, in the same method. Most of those were relaxed by a learned potential and then loosely by DFT, which in a few left the potential's cell as it was.", "A label such as Sr1 counts that element's sites, in the structure's order.", "Our list of phases has no other structure of this formula, so none was compared.", "The gap of a halide in r²SCAN is typically 25 to 35% too narrow, by our tests."], "structure": {"cell": {"a": 4.177, "c": 15.086}, "sites": [["Sr", "1a", 0, 0, 0], ["Sr", "1a", 0, 0, 0.5011], ["Sr", "1b", 0.5, 0.5, 0.6837], ["Sn", "1b", 0.5, 0.5, 0.1842], ["Br", "1a", 0, 0, 0.2633], ["Br", "1a", 0, 0, 0.7677], ["Br", "1b", 0.5, 0.5, 0.4186], ["Br", "1b", 0.5, 0.5, 0.9178], ["F", "2c", 0.5, 0, 0.0912], ["F", "2c", 0.5, 0, 0.593]], "relaxed_in": "r²SCAN", "before_relaxation": {"source": "a calculated one, made by putting other elements into a structure from the Materials Project or the Crystallography Open Database and relaxing it with the learned potential PET-OMat", "space_group": "P4mm", "cell": {"a": 4.203, "c": 15.272}, "sites": [["Sr", "1a", 0, 0, 0], ["Sr", "1a", 0, 0, 0.4991], ["Sr", "1b", 0.5, 0.5, 0.6829], ["Sn", "1b", 0.5, 0.5, 0.1851], ["Br", "1a", 0, 0, 0.2641], ["Br", "1a", 0, 0, 0.7661], ["Br", "1b", 0.5, 0.5, 0.4149], ["Br", "1b", 0.5, 0.5, 0.9163], ["F", "2c", 0.5, 0, 0.0912], ["F", "2c", 0.5, 0, 0.5908]]}}, "values": {"formation_energy_eV_per_atom": -2.935, "energy_above_hull_meV_per_atom": 28, "cohesive_energy_eV_per_atom": 4.39, "band_gap_eV": 3.23, "gap_is_direct": false, "least_direct_gap_eV": 3.72, "density_g_per_cm3": 4.9, "volume_Å3_per_atom": 21.94, "magnetic_order": "none", "formation_energy_with_spin_orbit_eV_per_atom": -2.93, "band_gap_with_spin_orbit_eV": 3.18, "least_direct_gap_with_spin_orbit_eV": 3.62, "dimensions_of_bonding": 3, "is_polar": true, "nearest_neighbours_Å": {"Sr–F": 2.5, "Sn–F": 2.52, "Sn–Br": 3.19, "Sr–Br": 3.2}, "neighbours": {"Sr1, Sr2 and Sr3": "4 F at 2.50 to 2.51 Å and 5 Br at 3.20 to 3.59 Å [1 more Br at 3.97 to 4.02 Å]", "Sn": "4 F at 2.52 Å and 4 Br at 3.19 Å [1 more Br at 3.54 Å]", "Br1": "4 Sn at 3.19 Å and 1 Sr at 3.59 Å", "Br2 and Br4": "5 Sr at 3.20 to 3.53 Å", "Br3": "4 Sr at 3.21 Å", "F1": "2 Sr at 2.50 Å and 2 Sn at 2.52 Å", "F2": "4 Sr (2 at 2.50 and 2 at 2.51 Å)"}, "lowest_mixture_of_other_formulas": [{"formula": "SrBrF", "space_group": "P4/nmm", "share_of_atoms": 0.5, "formation_energy_eV_per_atom": -3.39, "structure_is_from": "the Materials Project"}, {"formula": "SnBr2", "space_group": "Pnma", "share_of_atoms": 0.25, "formation_energy_eV_per_atom": -0.831, "structure_is_from": "the Materials Project"}, {"formula": "SrF2", "space_group": "Fm-3m", "share_of_atoms": 0.25, "formation_energy_eV_per_atom": -4.24, "structure_is_from": "the Materials Project"}], "energy_above_that_mixture_meV_per_atom": 28}, "notes_on_the_results": {"notes": ["Through its 5 Br and 4 F, Sr1 shares faces with 4 Sr, edges with 4 Sr and 4 Sn, and corners with 4 Sr. Through its 5 Br and 4 F, Sr2 shares faces with 4 Sr, edges with 4 Sr, and corners with 4 Sr and 4 Sn. Through its 5 Br and 4 F, Sr3 shares faces with 4 Sr, edges with 8 Sr, and corners with 4 Sr. Through its 4 Br and 4 F, Sn shares faces with 4 Sn, edges with 4 Sr, and corners with 4 Sr and 4 Sn.", "The formation energy is relative to fcc Sr (ferromagnetic in r²SCAN, unlike the real metal; the moments lower that metal by about 8 meV per Sr atom), grey Sn, solid Br₂ and F₂ molecules.", "No moments survive from a start with parallel spins.", "The band gap is indirect, from R to Z. The least direct gap lies at Z."]}, "run_times": {"relaxation_and_ground_state": ["The learned potential PET-MAD, first guess at the structure, which DFT may not use (12 atoms): 11 s on 4 vCPUs (AMD EPYC).", "r²SCAN single point, 2 runs (12 atoms, 32 k-points): 6 s and 8 s (spin-polarised) on 4 vCPUs (AMD EPYC).", "r²SCAN relaxation (12 atoms, 32 k-points, 6 steps): 16 s on 4 vCPUs (AMD EPYC).", "r²SCAN relaxation (12 atoms, 243 k-points, 2 steps): 11 s on 16 vCPUs (Intel Xeon).", "r²SCAN single point with band energies, 3 runs (12 atoms, 32 k-points): from 7 s (bands at 15 k-points) to 16 s (bands at 44 k-points) on 4 vCPUs (AMD EPYC), summing to 32 s.", "r²SCAN+SOC single point with band energies (12 atoms, 32 k-points, bands at 10 k-points): 15 s on 16 vCPUs (Intel Xeon).", "Together these used 12 vCPU-minutes."]}}